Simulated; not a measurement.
{"formula": "Sm2CoGe2", "space_group": "C2/m", "property": "magnetic ground state among collinear orders", "method": {"name": "r²SCAN", "program": "our DFT code", "known_error": "On metals of V to Ni other than oxides and halides in our tests, it told rightly whether a magnet has a net moment or is an antiferromagnet in 82 of 96, made strong magnets' net moments 14% too large on average, and gave moments to 13 of 22 that have no magnetic order. Its competing phases and elements may have used one too. Put on one zero, their energies agreed within 0.13 meV per atom in nine of ten, but about one magnetic run in fifty ended in another state."}, "notes": ["The moments are spins alone, and a site's is that within a sphere whose radius is about 0.4 of its atom's shortest bond.", "A label such as Sm1 counts that element's sites, in the structure's order.", "Sm is calculated as trivalent, with its 4f electrons held in the core, so their moment and levels are left out. Its PAW file is pslibrary's, regenerated with an added f projector that was set by agreement with VASP.", "r²SCAN puts the magnetic metals Cr, Fe and Co too low in energy beside many of their compounds, so one that has been made can seem unstable, most of all where that element is among its competing phases.", "r²SCAN can give a metal moments that are too large, or that the real one lacks, and can choose the wrong order."], "caution": "Some of these results are doubtful; see the notes after them.", "values": {"magnetic_order_without_4f_moments": "antiferromagnetic", "kind_of_order_is_decided_in_this_method": true, "net_moment_without_4f_moments_μB_per_formula_unit": 0.0, "site_moments_without_4f_moments_μB": {"Sm1": [0.04, -0.04, 0.0], "Sm2": [0.06, -0.06], "Co": [1.39, -1.39]}, "list_of_orders": [{"order": "parallel spins", "energy_meV_per_magnetic_atom": 0}, {"order": "spins opposed in none of the Co–Co pairs at 3.24 Å, all at 5.22 Å, all at 6.56 Å and 1/3 at 6.84 Å", "energy_meV_per_magnetic_atom": 1.6}, {"order": "the ground state's order (spins opposed in half of the Co–Co pairs at 3.24 Å, all at 5.22 Å, all at 6.56 Å and half at 6.84 Å)", "energy_meV_per_magnetic_atom": 3.0}, {"order": "spins opposed in half of the Co–Co pairs at 3.24 Å, all at 5.22 Å, none at 6.56 Å and 2/3 at 6.84 Å", "energy_meV_per_magnetic_atom": 6.7}, {"order": "spins opposed in all of the Co–Co pairs at 3.24 Å, none at 5.22 Å, none at 6.56 Å and all at 6.84 Å", "energy_meV_per_magnetic_atom": 43}]}, "structure": {"cell": {"a": 10.837, "b": 4.26, "c": 10.399, "beta": 119.21}, "sites": [["Sm", "4i", 0.0039, 0, 0.3315], ["Sm", "4i", 0.1851, 0, 0.1002], ["Co", "4i", 0.2767, 0, 0.6248], ["Ge", "4i", 0.3406, 0, 0.4283], ["Ge", "4i", 0.4942, 0, 0.13]], "relaxed_in": "r²SCAN", "starting_structure": "a calculated one from the Materials Project"}, "ground_state": {"method": "r²SCAN", "program": "our DFT code", "energy_above_hull_meV_per_atom": 38}, "notes_on_the_results": {"notes": ["By their coarse meshes of k-points, the list's energies can be several meV off.", "Spins are opposed in half of the Co–Co pairs at 3.19 Å and in all at 4.26 Å.", "This is the lowest state found from 14 collinear starts. The list's distances and energies, per Co, are from rougher runs with fewer k-points, on the structure relaxed from parallel spins. With the two compared states relaxed and with the full k-points, this state lies 6.5 meV per Co below parallel spins. The list leaves out further states, from +7.2 up.", "By our own fit to the orders' energies, the couplings compete. So a non-collinear order, which this search leaves out, may be lower.", "In its magnetic order, a distortion shifts atoms by up to 0.04 Å, which is averaged out in the structure that is given."]}}